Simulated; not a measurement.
{"material": "amorphous SiO₂/largely crystalline HfO₂ with an oxide layer of 75% Ti and 25% Te", "family": "dipole layers between amorphous silica and largely crystalline hafnia", "design": {"dopant": "Ti", "codopant": "Te", "share": 25}, "added_cations_1e14_per_cm2": {"Te": 1.81, "Ti": 5.44}, "method": "Learned potentials made this structure. NEP89 quenched the two films, and PET-MAD relaxed them, and then, with every mass set to 25 u, melted the middle of the stack at 5000 K, held it at 3200 K for 4.5 ps, cooled it to 1400 K in 9 ps and then to 100 K, and relaxed it. r²SCAN at 500 eV (PAW, Γ point, dipole correction) then relaxed it for up to 12 steps, towards 0.12 eV/Å. Atoms tagged 0 stayed where the potentials put them, and those tagged 2 moved as one body. The undoped stacks' and crystalline oxides' values were calculated beforehand in the DFT code, with the same PAW files. A threshold shift is the vacuum step of a blank, which is the same stack with a layer of HfO₂, less this stack's.", "check_against_measurements": "This method missed its check: for six elements, differences between mean shifts were 0.32 V off, where 0.25 was allowed and predicting no change gives 0.44. That supports a large change's direction, and not its size. The other quantities are unchecked. No measured shift was compared for Te. Measured with Ti alone, in other stacks: about +0.25 V for 1 nm of its oxide (Maeng et al., Applied Physics Letters 96, 082905, 2010).", "limits": "There is no silicon channel, gate metal or fixed charge, and the layer was put at the interface by hand. The potentials have no explicit long-range electrostatics. PET-MAD's energies favour large dipoles more than r²SCAN's do, so it probably exaggerates differences between layers. The slab's free faces can set its gap. The melt's height is fixed by an assumed volume for each oxide, which the added thickness mostly repeats.", "note": "This is one small glass. Its step scatters from glass to glass by 0.6 to 1.2 V, depending on the layer, so only the mean of many is a prediction. A state's shares are as the DFT code divides it among the atoms, and another division would give other shares.", "zero_of_the_shifts": "The blank only adds HfO₂ to HfO₂, which should shift nothing, yet its vacuum step lies 0.26 ± 0.05 V from that of the stack with no layer, for an unknown cause. So the zero of these shifts is unsure by about that much, and those from the blank were mostly more negative than the measured ones.", "threshold_shift_of_all_cells_V": {"mean": -0.373, "standard_error": 0.063, "cells": 126, "mean_from_the_stack_with_no_layer": -0.104}, "r2SCAN": {"vacuum_step_hafnia_less_silica_eV": -0.179, "slab_gap_eV": 2.615, "highest_filled_state_shares": {"Si": 0.0, "O": 0.95, "Hf": 0.05, "Te": 0.0, "Ti": 0.0}, "lowest_empty_state_shares": {"Si": 0.02, "O": 0.22, "Hf": 0.0, "Te": 0.0, "Ti": 0.75}, "threshold_shift_V": -1.225, "largest_force_left_eV_per_angstrom": 0.073, "dopants": {"Te": {"effective_coordination_number": 3.09, "oxygen_bond_angstrom": 1.903, "share_of_its_oxygens_on_Si": 0.0, "share_of_its_oxygens_on_Hf": 0.67}, "Ti": {"effective_coordination_number": 4.11, "oxygen_bond_angstrom": 1.853, "share_of_its_oxygens_on_Si": 0.35, "share_of_its_oxygens_on_Hf": 0.35}}, "Si_O_Si_bridges": 44, "oxygens_on_one_Si": 8, "O_O_bonds": 0}, "structure_from_the_learned_potentials": {"cell_angstrom": [10.5, 10.5, 29.0], "elements": "Si O Si O O Si Si O Si O O O O Si O Si O O O O Si O Si O O Si Si Si O O O O Si O O Si O O O Si O O O Si O Si O O O O O O O Si Si O O O O O O O Si Si Si O Si O O Si O O O Hf O O O Hf Hf O Hf O O O O O O O O O O Hf O O O Hf O O O Hf O O O O O Hf O O O Hf O Hf O Hf Hf O Hf O O O O O Hf Hf O Hf Hf O O O Hf O Hf Hf O O Hf O O O Hf O Hf Hf Te O Ti O O O Ti O O O O O O O Ti O Ti O Te O O Ti Ti O", "tags": "000011000110111111111010000111101010110101001101010011001110000000001100122111212212122122211111112122112221221221221211122211112212211221222111111111111111111111111111", "positions_angstrom": [[4.75, 7.036, 8.537], [2.42, 5.132, 5.791], [0.911, 1.338, 6.056], [9.968, 1.146, 5.287], [8.068, 0.541, 11.834], [7.298, 5.624, 9.203], [4.015, 5.354, 6.169], [6.361, 6.863, 8.747], [9.177, 10.267, 5.72], [10.213, 7.996, 9.817], [5.332, 1.076, 11.696], [8.077, 5.046, 7.89], [5.689, 9.68, 15.234], [4.053, 0.71, 10.757], [6.31, 4.763, 10.198], [9.573, 6.95, 10.89], [2.534, 5.128, 10.539], [8.646, 7.538, 12.173], [4.496, 0.741, 9.208], [2.169, 8.747, 9.232], [1.529, 4.674, 9.29], [4.184, 5.686, 7.778], [3.108, 8.43, 10.51], [8.884, 2.545, 8.002], [4.571, 6.675, 5.38], [6.017, 2.934, 6.144], [1.333, 4.062, 6.384], [6.863, 1.454, 11.278], [0.252, 6.102, 11.656], [0.98, 8.576, 14.2], [3.688, 9.718, 11.231], [9.097, 10.41, 7.36], [1.892, 6.108, 11.707], [2.568, 8.235, 5.4], [2.717, 1.598, 10.82], [8.727, 3.839, 7.028], [7.67, 1.811, 14.426], [6.984, 1.295, 9.665], [7.56, 3.459, 5.939], [7.768, 6.615, 13.382], [10.188, 4.301, 6.391], [7.084, 2.936, 11.801], [1.618, 2.688, 5.55], [0.97, 7.788, 8.752], [1.096, 6.162, 8.79], [9.646, 0.496, 11.404], [4.386, 8.223, 7.476], [2.162, 8.19, 16.436], [6.209, 0.022, 7.396], [9.784, 0.684, 9.792], [0.701, 8.116, 7.218], [10.209, 9.089, 5.199], [0.642, 3.619, 10.165], [3.503, 4.356, 13.417], [6.171, 10.5, 5.766], [0.667, 1.459, 7.656], [8.549, 6.016, 10.13], [3.702, 4.53, 15.004], [4.236, 7.4, 10.006], [5.818, 1.536, 5.304], [7.659, 10.104, 5.19], [1.819, 3.884, 7.906], [4.148, 8.184, 5.854], [5.887, 1.155, 8.505], [1.2, 8.951, 5.914], [4.926, 4.071, 5.751], [9.696, 1.158, 8.246], [5.078, 9.391, 5.264], [4.873, 4.311, 12.505], [6.338, 4.355, 11.791], [1.77, 10.483, 5.926], [5.759, 2.565, 7.714], [0.956, 5.871, 15.479], [4.329, 2.504, 23.386], [0.329, 9.508, 21.798], [6.716, 2.546, 18.273], [6.795, 4.265, 20.21], [5.316, 9.57, 19.683], [6.995, 7.754, 22.283], [1.403, 9.52, 18.441], [4.332, 6.003, 23.385], [3.186, 0.755, 23.808], [9.523, 0.797, 19.956], [5.628, 7.753, 23.755], [1.44, 2.353, 17.852], [0.331, 6.006, 21.797], [5.579, 9.507, 21.799], [9.497, 4.283, 19.736], [0.376, 4.254, 23.752], [8.105, 2.504, 21.994], [8.107, 6.005, 21.992], [5.44, 5.959, 19.686], [6.938, 5.963, 18.343], [3.72, 7.56, 14.599], [9.652, 5.724, 17.625], [2.885, 6.129, 16.003], [1.563, 0.958, 20.134], [8.636, 9.519, 14.373], [8.435, 4.255, 23.805], [0.406, 5.854, 19.487], [5.576, 2.506, 21.799], [3.187, 7.755, 23.807], [1.993, 6.083, 17.988], [1.493, 7.659, 20.127], [0.326, 2.503, 21.795], [9.581, 2.503, 23.382], [3.185, 4.255, 23.81], [9.514, 7.486, 19.636], [5.627, 4.254, 23.755], [9.583, 9.504, 23.386], [6.699, 0.736, 20.209], [9.58, 6.003, 23.383], [0.379, 0.756, 23.754], [8.02, 4.224, 18.356], [1.744, 4.255, 22.282], [2.857, 9.506, 21.995], [0.186, 2.549, 19.636], [5.579, 6.004, 21.798], [2.473, 3.146, 12.989], [6.747, 7.851, 20.14], [1.444, 4.195, 20.151], [8.437, 0.756, 23.81], [4.331, 9.505, 23.384], [6.994, 0.755, 22.284], [10.281, 3.594, 15.472], [10.435, 9.352, 19.737], [2.759, 7.912, 18.472], [7.889, 0.729, 16.551], [2.854, 2.506, 21.997], [2.858, 6.004, 21.995], [5.388, 2.697, 19.736], [5.627, 0.756, 23.757], [1.744, 0.754, 22.28], [2.621, 0.623, 18.406], [4.234, 1.06, 19.544], [8.106, 9.505, 22.002], [1.746, 7.755, 22.281], [4.264, 7.643, 19.799], [8.437, 7.752, 23.809], [0.378, 7.756, 23.754], [6.993, 4.255, 22.281], [9.228, 2.432, 17.957], [7.866, 7.878, 18.396], [7.997, 0.752, 18.603], [2.667, 9.152, 14.906], [10.221, 9.632, 12.044], [8.738, 2.428, 15.864], [3.93, 9.567, 18.164], [8.05, 4.116, 16.238], [6.434, 7.237, 13.978], [1.452, 2.644, 11.537], [2.221, 7.674, 11.593], [9.04, 6.592, 14.405], [4.503, 6.962, 17.0], [6.652, 9.584, 18.271], [7.379, 5.272, 12.613], [7.264, 7.739, 16.446], [9.112, 9.515, 18.226], [9.824, 8.6, 13.512], [4.375, 4.336, 19.3], [5.73, 7.855, 15.627], [2.503, 0.603, 16.298], [1.384, 2.216, 15.869], [2.571, 5.646, 13.057], [0.049, 1.678, 12.088], [9.8, 5.39, 15.809], [7.287, 0.128, 15.005], [10.368, 1.168, 15.63]]}, "structure_after_r2SCAN": {"cell_angstrom": [10.5, 10.5, 29.0], "elements": "Si O Si O O Si Si O Si O O O O Si O Si O O O O Si O Si O O Si Si Si O O O O Si O O Si O O O Si O O O Si O Si O O O O O O O Si Si O O O O O O O Si Si Si O Si O O Si O O O Hf O O O Hf Hf O Hf O O O O O O O O O O Hf O O O Hf O O O Hf O O O O O Hf O O O Hf O Hf O Hf Hf O Hf O O O O O Hf Hf O Hf Hf O O O Hf O Hf Hf O O Hf O O O Hf O Hf Hf Te O Ti O O O Ti O O O O O O O Ti O Ti O Te O O Ti Ti O", "tags": "000011000110111111111010000111101010110101001101010011001110000000001100122111212212122122211111112122112221221221221211122211112212211221222111111111111111111111111111", "positions_angstrom": [[4.75, 7.036, 8.537], [2.42, 5.132, 5.791], [0.911, 1.338, 6.056], [9.968, 1.146, 5.287], [8.148, 0.58, 11.85], [7.341, 5.659, 9.21], [4.015, 5.354, 6.169], [6.361, 6.863, 8.747], [9.177, 10.267, 5.72], [10.237, 8.037, 9.8], [5.403, 1.066, 11.694], [8.077, 5.046, 7.89], [6.208, 10.008, 15.188], [4.1, 0.75, 10.778], [6.411, 4.802, 10.246], [9.627, 6.992, 10.883], [2.601, 5.177, 10.497], [8.745, 7.616, 12.15], [4.499, 0.762, 9.215], [2.186, 8.76, 9.178], [1.561, 4.682, 9.298], [4.184, 5.686, 7.778], [3.108, 8.48, 10.476], [8.884, 2.545, 8.002], [4.571, 6.675, 5.38], [6.017, 2.934, 6.144], [1.333, 4.062, 6.384], [6.928, 1.471, 11.277], [0.306, 6.113, 11.623], [1.265, 8.785, 14.13], [3.667, 9.766, 11.214], [9.097, 10.41, 7.36], [1.947, 6.154, 11.665], [2.568, 8.235, 5.4], [2.817, 1.703, 10.898], [8.727, 3.839, 7.028], [8.254, 2.09, 14.448], [7.0, 1.296, 9.659], [7.56, 3.459, 5.939], [7.992, 6.686, 13.389], [10.188, 4.301, 6.391], [7.144, 2.95, 11.824], [1.618, 2.688, 5.55], [0.97, 7.788, 8.752], [1.096, 6.161, 8.785], [9.728, 0.524, 11.408], [4.386, 8.223, 7.476], [2.577, 8.56, 16.417], [6.209, 0.022, 7.396], [9.806, 0.722, 9.794], [0.701, 8.116, 7.218], [10.209, 9.089, 5.199], [0.722, 3.634, 10.22], [3.634, 4.498, 13.423], [6.171, 10.5, 5.766], [0.667, 1.459, 7.656], [8.609, 6.073, 10.098], [3.929, 4.789, 14.976], [4.247, 7.444, 9.997], [5.818, 1.536, 5.304], [7.659, 10.104, 5.19], [1.819, 3.884, 7.906], [4.148, 8.184, 5.854], [5.887, 1.155, 8.505], [1.2, 8.951, 5.914], [4.926, 4.071, 5.751], [9.696, 1.158, 8.246], [5.078, 9.391, 5.264], [4.992, 4.402, 12.508], [6.472, 4.41, 11.839], [1.77, 10.483, 5.926], [5.759, 2.565, 7.714], [1.329, 6.269, 15.47], [4.924, 2.852, 23.441], [0.923, 9.856, 21.853], [7.283, 2.866, 18.326], [7.39, 4.598, 20.257], [5.895, 9.91, 19.732], [7.589, 8.102, 22.338], [1.972, 9.877, 18.469], [4.926, 6.351, 23.44], [3.78, 1.103, 23.863], [10.102, 1.134, 20.0], [6.222, 8.1, 23.811], [2.001, 2.712, 17.969], [0.925, 6.354, 21.853], [6.174, 9.855, 21.854], [10.068, 4.618, 19.795], [0.97, 4.602, 23.808], [8.699, 2.852, 22.05], [8.702, 6.352, 22.048], [6.037, 6.28, 19.773], [7.486, 6.305, 18.374], [3.947, 7.848, 14.422], [10.17, 5.962, 17.64], [3.245, 6.456, 15.972], [2.148, 1.282, 20.197], [9.073, 9.717, 14.389], [9.03, 4.602, 23.861], [0.971, 6.181, 19.529], [6.171, 2.853, 21.854], [3.782, 8.103, 23.862], [2.51, 6.429, 17.954], [2.089, 7.993, 20.148], [0.92, 2.851, 21.85], [10.175, 2.851, 23.437], [3.779, 4.603, 23.866], [10.098, 7.81, 19.645], [6.221, 4.601, 23.81], [10.178, 9.851, 23.441], [7.287, 1.071, 20.257], [10.174, 6.351, 23.438], [0.973, 1.103, 23.81], [8.583, 4.549, 18.41], [2.338, 4.602, 22.337], [3.452, 9.853, 22.051], [0.754, 2.89, 19.712], [6.174, 6.352, 21.853], [2.603, 3.255, 13.066], [7.338, 8.194, 20.191], [2.022, 4.554, 20.2], [9.032, 1.104, 23.865], [4.926, 9.852, 23.44], [7.588, 1.102, 22.339], [10.721, 3.931, 15.33], [11.025, 9.696, 19.784], [3.316, 8.26, 18.466], [8.458, 1.023, 16.585], [3.449, 2.853, 22.052], [3.452, 6.351, 22.051], [5.973, 3.031, 19.797], [6.222, 1.104, 23.812], [2.338, 1.102, 22.336], [3.205, 0.967, 18.473], [4.826, 1.392, 19.594], [8.7, 9.853, 22.057], [2.34, 8.102, 22.336], [4.853, 7.945, 19.75], [9.031, 8.1, 23.864], [0.972, 8.104, 23.809], [7.588, 4.602, 22.336], [9.793, 2.78, 17.999], [8.428, 8.216, 18.439], [8.576, 1.094, 18.648], [2.948, 9.391, 14.795], [10.343, 9.645, 11.952], [9.3, 2.735, 15.881], [4.492, 9.903, 18.212], [8.528, 4.387, 16.285], [6.73, 7.375, 14.056], [1.534, 2.713, 11.634], [2.194, 7.728, 11.532], [9.338, 6.723, 14.325], [4.939, 7.359, 16.846], [7.209, 9.918, 18.309], [7.523, 5.324, 12.668], [7.778, 8.092, 16.468], [9.679, 9.848, 18.288], [10.095, 8.664, 13.499], [4.965, 4.676, 19.366], [6.23, 8.193, 15.678], [3.161, 1.074, 16.367], [1.983, 2.556, 16.002], [2.688, 5.752, 12.998], [0.138, 1.699, 12.107], [10.202, 5.641, 15.807], [7.814, 0.426, 15.055], [10.976, 1.502, 15.767]]}, "run_times": ["melt and quench of 2 cells with the learned potential PET-MAD, 64 runs (168 atoms): 2,744 to 5,994 s each on 4 vCPUs (AMD EPYC, Intel Xeon).", "r²SCAN relaxation, 128 runs (168 atoms): 97 to 1,153 s each on 16 vCPUs (AMD EPYC, Intel Xeon).", "HSE06 single point, 4 runs (168 atoms): 422 to 689 s each on 16 vCPUs (AMD EPYC, Intel Xeon)."]}